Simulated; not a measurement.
{"formula": "Li6TlIrO6", "space_group": "R-3m", "property": "refractive index and optical absorption", "method": {"name": "r²SCAN by independent particles, moved to HSE06's gap, without excitons, local fields, phonons or spin–orbit coupling", "program": "dft", "known_error": "We have no test on magnets, and in our tests on 54 other crystals with direct gaps over 1.2 eV, it missed the refractive index measured below the gap by 3% on average."}, "notes": ["Spin–orbit coupling, which is left out, may change the gap and this spectrum.", "The onsets share the error of HSE06's gap. In our one test on a magnet of a 4d or 5d metal HSE06's gap was about 2 eV wider than the measured one, and in 44 magnetic insulators of 3d metals it missed by 0.7 eV on average.", "The remaining notes are on the crystal's structure and ground state.", "The magnetic orders were compared without spin–orbit coupling, which is strong on Ir, and can change which is lowest.", "r²SCAN can choose the wrong magnetic order, or give one to a crystal that really has none."], "caution": "Some of these results are doubtful; see the notes after them.", "values": {"refractive_index_at_long_wavelengths": 2.45, "electronic_permittivity": 5.98, "refractive_index_at_589_nm": 2.44, "refractive_index_at_589_nm_by_polarisation": {"across c": 2.16, "along c": 2.93}, "birefringence_at_long_wavelengths": 0.181, "birefringence_at_589_nm": 1.474, "abbe_number": null, "onset_of_direct_absorption_at_1_per_μm_eV": 1.62, "onset_above_band_gap_eV": 0.09, "onset_of_direct_absorption_at_10_per_μm_eV": 1.63, "direct_absorption_at_589_nm_per_μm": 10, "efficiency_of_an_ideal_solar_cell_0.5_μm_thick_by_direct_absorption_percent": 26.1}, "structure": {"cell": {"a": 8.204, "c": 7.175}, "sites": [["Li", "18f", 0.3403, 0, 0], ["Tl", "3b", 0, 0, 0.5], ["Ir", "3a", 0, 0, 0], ["O", "18h", 0.1167, 0.8833, 0.1556]], "relaxed_in": "r²SCAN", "starting_structure": "a calculated one, made by putting other elements into a structure from the Materials Project or the Crystallography Open Database and relaxing it with the learned potential PET-OMat"}, "ground_state": {"method": "r²SCAN", "program": "dft", "energy_above_hull_meV_per_atom": 32, "magnetic_order": "antiferromagnetic"}, "notes_on_the_results": {"notes": ["Every transition is moved up by 1.27 eV, which makes the least direct gap 1.62 eV, as in HSE06. The band gap in HSE06 is 1.53 eV, and without phonons nothing is absorbed between the two.", "The transition across r²SCAN's least direct gap is weak: its Kane energy 2|p|²/m is 0.04 eV, as a mean over polarisations (0.06 across c and 0.01 along c). No transition at that point up to 3.0 eV higher has a mean Kane energy of 1 eV. But absorption is strong just above that gap, so the transition across the least direct gap doesn't describe the edge.", "The polarisations' onsets lie close together: their spread, from where one reaches 1 per μm to where all do, is 0.07 eV.", "Up to 9 eV, the mean ε₂, smoothed by 0.1 eV, has peaks of 5.7 at 1.8 eV, 2.8 at 2.6 eV, 3.3 at 3.8 eV and 8.3 at 6.5 eV.", "Light of 589 nm lies above the direct gap, so the index there is the real part of a complex one, which we haven't tested and which can change fast with the wavelength. The mean index rises by 0.6476 from 656 to 486 nm, for an Abbe number of 2.2, which doesn't count, since the crystal absorbs at or near those wavelengths.", "Sunlight (AM1.5G) offers 27.9 mA/cm² above the band gap of 1.53 eV, of which a film 500 nm thick on a mirror, with no reflection at its front, absorbs 23.1 by direct transitions. With only the radiative loss of a perfect absorber with that gap, a film's efficiency would be 26.1%. That is as uncertain as the absorption near the edge.", "The shift exceeds the gap that it corrects, so the strength of the absorption near the edge is uncertain. Where that absorption is strong, the index is uncertain too, even at long wavelengths. In a magnet one shift for all transitions is crude, and those within an ion's own shell, which colour many such crystals, are missing. Its magnetic order, with its orbitals, has less symmetry than the given structure, and so adds to any difference between polarisations. Domains, or warmth, would average that part out. With Tl, spin–orbit coupling could lower the edge by anything from almost nothing to about 1.2 eV, and no value from this spectrum is corrected for that. If p, d or f levels of Tl and Ir form a band edge, spin–orbit coupling mixes them, which can brighten a weak or forbidden transition, though not one that parity forbids.", "The order of its spins splits polarisations that the given structure makes alike, so the spread of the onsets is unsure, and the birefringence may owe something to that order.", "HSE06 can hold up moments and open a false gap in a compound of a 4d or 5d metal that is really a metal, as many ruthenates and molybdates are.", "The remaining notes are on the crystal's structure and ground state.", "A distortion to a lower symmetry strains the crystal by up to 1.0% and shifts atoms by up to 0.03 Å, which is averaged out in the structure that is given.", "Without a U, the gap in r²SCAN of a compound with moments on an open d shell can be several times too narrow."]}, "run_times": {"this_property": ["HSE06 single point with band energies (28 atoms, 30 k-points, bands at 11 k-points, spin-polarised): 60 s on 16 vCPUs (AMD EPYC).", "r²SCAN single point with independent-particle optics (28 atoms, 168 k-points, 162 bands, k·p interpolation between the k-points, spin-polarised): 69 s on 16 vCPUs (AMD EPYC).", "r²SCAN single point with independent-particle optics (28 atoms, 168 k-points, 1 k-point for the optics, 42 empty bands, spin-polarised): 25 s on 16 vCPUs (AMD EPYC).", "Together these used 41 vCPU-minutes."]}}